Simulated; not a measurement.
{"formula": "K3Ca2UTe6", "space_group": "C2/m", "property": "band gap", "method": {"name": "HSE06, without phonons or spin–orbit coupling", "program": "dft", "known_error": "We have no test on such magnets, and in our tests on four magnetic dioxides of actinides HSE06 missed the measured gap by 0.3 eV on average."}, "notes": ["Whether the gap is direct is judged in the zone of the magnetic cell, which is twice as large as the crystal's primitive cell and folds its bands.", "Spin–orbit coupling, which is left out, splits a partly filled f shell, and may change this gap markedly.", "The remaining notes are on the crystal's structure and ground state.", "A partly filled 5f shell has several states in r²SCAN, and a calculation can end in one that is up to 0.1 eV per atom above the lowest, with another gap and another ranking of the magnetic orders.", "The ground state's moments on uranium are the spins alone, without the orbital moments that spin–orbit coupling brings. The real moments on uranium, and their order, may be quite different, or they may vanish.", "r²SCAN+rVV10 can choose the wrong magnetic order, or give one to a crystal that really has none."], "caution": "The crystal's structure or ground state is in some doubt; see the notes after the results.", "values": {"band_gap_eV": 1.58, "gap_type": "indirect", "least_direct_gap_eV": 1.62, "band_gap_with_spin_orbit_eV": null}, "structure": {"cell": {"a": 7.841, "b": 13.574, "c": 8.473, "beta": 107.95}, "sites": [["K", "2a", 0, 0, 0], ["K", "4g", 0, 0.3279, 0], ["Ca", "4h", 0, 0.1659, 0.5], ["U", "2d", 0, 0.5, 0.5], ["Te", "4i", 0.2556, 0, 0.7133], ["Te", "8j", 0.2289, 0.3414, 0.7116]], "relaxed_in": "r²SCAN+rVV10", "starting_structure": "a calculated one from the Alexandria database"}, "ground_state": {"method": "r²SCAN+rVV10", "program": "dft", "energy_above_hull_meV_per_atom": 0, "band_gap_eV": 1.1, "band_gap_with_spin_orbit_eV": 1.0, "magnetic_order": "antiferromagnetic"}, "notes_on_the_results": {"notes": ["HSE06 with spin–orbit coupling isn't set up here for magnets. The change that the coupling makes in r²SCAN+rVV10 would leave a gap of 1.48 eV, but what it does to this partly filled shell there needn't hold in HSE06.", "The remaining notes are on the crystal's structure and ground state.", "The ground state's band edges weren't searched for again with spin–orbit coupling, so its gap with that may be too wide."]}, "run_times": {"this_property": ["HSE06 single point with band energies, 2 runs (24 atoms, 8 k-points, bands at 6 k-points, spin-polarised): 15 to 20 min each on 32 vCPUs (Intel Xeon).", "PBEsol+U single point, 2 runs (24 atoms, 4 k-points, spin-polarised): 47 s to 6.9 min each on 4 vCPUs (Intel Xeon).", "PBEsol+U search for the lowest filling of the orbitals (24 atoms, 4 k-points, spin-polarised, light settings): 7.6 min on 16 vCPUs (Intel Xeon).", "Together these used 21 vCPU-hours."]}}